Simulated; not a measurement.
{"formula": "Ba3Si4P6", "space_group": "P2_1/m", "property": "point defect", "of": {"defect": "O on P's site", "site": ["P", "4f", 0.2936, 0.0023, 0.1822]}, "method": {"name": "HSE06 supercell at one k-point, with the atoms held where r²SCAN left them after a search in PBEsol, and corrected for its size", "program": "VASP 6.6.1, with our DFT code for the band gap and the permittivities, and pydefect 0.10.1 for the correction", "known_error": "Twenty donors' levels were 0.13 eV from measured ones on average, but the eight deeper than 0.1 eV were 0.3 off and the worst 1.2."}, "notes": ["Only the nearest neighbours are listed, so longer bonds may be left out.", "A shallow level's depth isn't the hybrid's own, since the model takes its mass and permittivity from the study in r²SCAN."], "caution": "Some of these results are doubtful; see the notes after them.", "values": {"host_band_gap_eV": 1.08, "stable_charges": [1, 0], "transition_levels": [{"charges": "+1/0", "above_valence_band_eV": 1.08, "below_conduction_band_eV": 0.0, "kind": "shallow donor"}]}, "structure": {"cell": {"a": 7.548, "b": 7.334, "c": 11.597, "beta": 99.36}, "sites": [["Ba", "2e", 0.0016, 0.25, 0.0062], ["Ba", "2e", 0.4124, 0.25, 0.6481], ["Ba", "2e", 0.9083, 0.25, 0.6371], ["Si", "2e", 0.3228, 0.25, 0.2974], ["Si", "2e", 0.8261, 0.25, 0.2974], ["Si", "4f", 0.4773, 0.5785, 0.9097], ["P", "2e", 0.1036, 0.25, 0.413], ["P", "2e", 0.6031, 0.25, 0.4133], ["P", "4f", 0.2024, 0.5022, 0.8178], ["P", "4f", 0.2936, 0.0023, 0.1822]], "relaxed_in": "r²SCAN", "starting_structure": "a measured one from the Crystallography Open Database"}, "ground_state": {"method": "r²SCAN", "program": "our DFT code", "energy_above_hull_meV_per_atom": 0, "magnetic_order": "none"}, "notes_on_the_results": {"notes": ["Charges from +1 to −1 were calculated, in a supercell of 52 atoms whose images lie 10.5 Å apart. There, at one mean-value k-point, away from Γ, VASP relaxed twelve defect structures with PBEsol, and then, with r²SCAN, the best at each charge that the defect held. A relaxation stops, often at its first step in the second functional, once it is predicted to gain under 4 meV more in the first or 8 meV in the second, and that gain is counted. One that runs out of steps may have up to 50 meV left. The size correction (after Kumagai and Oba) uses a static permittivity of 15 to 92 by axis. Of three sites it is on the one that is lowest at a charge of +1, by 0.07 and 0.70 eV in PBEsol. Its other charges were started only there, and on another site its levels may differ. Of the four sites that P has, only three were calculated.", "VASP then ran HSE06 on two of the defect's structures and on the perfect cell, with the atoms held. Those are the states that were stable in r²SCAN or might become so, and the hybrid hasn't tested any other charge. The valence-band top is the perfect cell's highest level, moved by r²SCAN's step from its k-point to the true top, and the gap of 1.1 eV is HSE06's by our DFT code.", "As the Fermi level rises through the gap, the defect's charge goes from +1 to 0. (+1/0) is shallow: no deeper state of its electron was found, and a hydrogen-like model with a calculated band mass of 0.42 free-electron masses binds it by under 0.01 eV. No negative state was found to be stable in the gap.", "Counting from the valence-band top, the study from r²SCAN's energies, in the same gap, has (+1/0) shallow, under 0.01 eV from the conduction-band bottom by a hydrogen-like model.", "At a charge of +1, it has 2 Si at 1.74 Å, where P had 2 Si at 2.24 Å, and lies 0.6 Å off the site.", "In HSE06 some of the charge is in a band at a charge of 0, so that state is left out.", "At a charge of −1 the extra electrons spread widely from each of the search's usual starting structures that settled in PBEsol, whose conduction band lies too low. So three distorted starting structures were relaxed again at a k-point where that band lies 0.72 eV higher. The lowest structure that kept those electrons localised was relaxed in r²SCAN at the usual k-point, and kept them there too.", "These further numbers aren't settled. A state at a charge of 0 isn't counted, since some of the charge is in a band. If it is counted, then by HSE06's own states, at +1 and 0, (+1/0) lies 0.01 eV inside the conduction band. The energy of so spread an electron depends on the cell. At its one k-point, the perfect crystal's lowest empty level lies 0.16 eV above the conduction-band bottom, and the electron gains up to 0.10 eV by exchange with itself.", "The remaining notes are on the crystal's structure and ground state.", "At its size, the gap in r²SCAN is typically 20 to 40% too narrow, by our tests, and can be under half the real one."]}, "run_times": {"this_property": ["Our DFT code, r²SCAN single point (26 atoms, 18 k-points): 10 s on 4 vCPUs (Intel Xeon 6975P-C).", "Our DFT code, HSE06 single point with band energies (26 atoms, 24 k-points, bands at 1 k-point): 2.7 min on 32 vCPUs (Intel Xeon).", "Our DFT code, r²SCAN single point with band energies (26 atoms, 32 k-points, bands at 4 k-points): 23 s on 4 vCPUs (Intel Xeon Platinum 8488C).", "Our DFT code, r²SCAN DFPT Γ-point phonons, permittivity and Born charges with their ground state (26 atoms, 60 k-points, further k-points of its own for the field's response): 5.7 min on 16 vCPUs (AMD EPYC).", "Our DFT code, r²SCAN DFPT Γ-point phonons with their ground state (26 atoms, 224 k-points): 13 s on one H100 GPU.", "pydefect, finite-size charge corrections, 13 runs: 2 to 3 s each on 4 vCPUs (AMD EPYC), summing to 34 s.", "Its runs, timed or not, include those on the perfect crystal, and the semilocal search for the defect's structures."]}}